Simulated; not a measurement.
{"formula": "Sr4Ta2O9", "space_group": "P6_3/m", "property": "point defect", "of": {"defect": "Li on Sr's site", "site": ["Sr", "4f", "1/3", "2/3", 0.1375]}, "method": {"name": "r²SCAN supercell at one k-point, searched from several starting structures in PBEsol, corrected for its size, and set against HSE06's band edges", "program": "VASP 6.6.1, with our DFT code for the band edges and the permittivity, and pydefect 0.10.1 for the correction", "known_error": "Twenty-four acceptors' levels were 0.26 eV from measured ones on average, and mostly too deep; formation energies were 0.5 eV off for Schottky and Frenkel pairs, nearly all in halides, and a like calculation of neutral oxygen vacancies was 0.8 eV off."}, "notes": ["This Li has no valence electron left to give once the defect's charge is −1, so at +1 the further holes are on the host's atoms. Only the nearest neighbours are listed, so longer bonds may be left out. In such a compound of Ta, HSE06's gap may be too wide as well as too narrow, and the levels' depths err with it. The edges' error also passes into the formation energies of charged states, and of those with a shallow or localised carrier.", "The remaining notes are on the crystal's structure and ground state.", "In a wide-gap oxide of Ti, V, Nb, Ta, Mo or W, the gap in r²SCAN is typically 0 to 15% below the measured edge of absorption, by our tests."], "structure": {"cell": {"a": 5.885, "c": 15.69}, "sites": [["Sr", "2a", 0, 0, 0.25], ["Sr", "2b", 0, 0, 0], ["Sr", "4f", "1/3", "2/3", 0.1375], ["Ta", "4f", "1/3", "2/3", 0.6548], ["O", "6h", 0.4495, 0.04, 0.25], ["O", "12i", 0.0823, 0.3506, 0.6029]], "relaxed_in": "r²SCAN", "starting_structure": "a calculated one from the Alexandria database"}, "values": {"host_band_gap_eV": 5.89, "stable_charges": [1, -1], "further_charges_may_be_stable": true, "transition_levels": [{"charges": "+1/-1", "above_valence_band_eV": 1.13, "below_conduction_band_eV": 4.76}], "formation_energy_with_fermi_level_at_valence_band_top_eV": {"+1": 1.37, "0": 2.52, "-1": 3.62}, "formation_energy_with_fermi_level_in_mid_gap_eV": 0.68, "growth_for_these_energies": {"favours_the_defect": "most", "chemical_potentials_from_elements_at_0_K_eV": {"Li": -2.75, "Sr": -4.96}, "in_equilibrium_with": ["O₂ gas at 1000 K and 1 bar", "solid Sr₆Ta₂O₁₁ (structure by analogy)", "solid Sr₅Ta₄O₁₅ from the Materials Project", "solid LiSr₃TaO₆ from the Materials Project"]}, "capture_of_a_carrier": {"charge_before": 0, "captures": "electron", "zero_phonon_line_eV": 4.8, "relaxation_energy_eV": 1.56, "mean_phonon_energy_meV": 51, "huang_rhys_factor": null, "classical_barrier_to_nonradiative_capture_eV": 1.68, "emission_peak_if_radiative_eV": 3.24, "emission_width_at_300_K_eV": 0.76}}, "ground_state": {"method": "r²SCAN", "program": "our DFT code", "energy_above_hull_meV_per_atom": 7, "magnetic_order": "none"}, "notes_on_the_results": {"notes": ["Charges from +1 to −1 were calculated, in a supercell of 90 atoms whose images lie 10.2 Å apart. There, at one mean-value k-point, away from Γ, VASP relaxed 13 defect structures with PBEsol, and then, with r²SCAN, the best at each charge that the defect held. A relaxation stops, often at its first step in the second functional, once it is predicted to gain under 4 meV more in the first or 8 meV in the second, and that gain is counted. One that runs out of steps may have up to 50 meV left. The size correction (after Kumagai and Oba) uses a static permittivity of 15 to 24 by axis. Of three sites it is on the one that is lowest at a charge of −1, by 0.44 and 0.59 eV in PBEsol. Its other charges were started only there, and on another site its levels may differ.", "Aligned by the mean electrostatic potential, HSE06's valence-band top lies 0.75 eV below r²SCAN's, and its conduction-band bottom 0.26 eV above r²SCAN's, whose gap is 4.88 eV with the supercell's settings. These values leave out spin–orbit coupling, which narrows the ground state's gap by 0.03 eV. Unless it is said below, a deep level stays put while those edges move, so its depth changes by that edge's shift.", "The level (+1/−1) takes more than one electron at once, but there the charge 0 lies 0.03 eV higher, so near that a negative U isn't shown.", "At a charge of −1, it has 3 O at 2.02 to 2.17 Å, where Sr had 6 O at 2.46 to 2.63 Å (of which 3 O are now 2.87 to 3.21 Å away), and lies 0.6 Å off the site. At a charge of +1, it has 5 O at 2.11 to 2.68 Å, where Sr had 6 O at 2.46 to 2.63 Å (of which 1 O is now 2.92 Å away), and lies 0.5 Å off the site, and one O atom has moved 1.3 Å towards the defect's site, and two O have formed a bond of 1.51 Å.", "At a charge of 0 the defect can capture an electron from the conduction-band bottom, which frees 4.80 eV. The atoms then move, by 7.8 amu^½ Å in mass-weighted distance, and give 1.56 eV to phonons, so the emission peaks at 3.24 eV. Of that relaxation, 0.30 eV is the correction for the cell's size, mostly for the ions' polarisation beyond it. The motion and its forces are only those within the cell. By the forces that set off that motion, the phonons' mean energy is 51 meV, and so the Huang–Rhys factor is 31. That makes the band 0.66 eV wide at half its height in the cold, and 0.76 eV at 300 K. The two states' parabolas cross 1.7 eV up, which is the classical barrier to capture without light. Any error in HSE06's gap passes into these energies. This capture is at the level (0/−1), 1.10 eV above the valence-band top and 4.80 eV below the conduction-band bottom. That isn't among the levels above, since the state at a charge of 0 misses being stable by 0.03 eV where it comes nearest. In that state, with one unpaired electron and 84% of the atoms' spin on two O, it has 5 O at 2.17 to 2.57 Å, where Sr had 6 O at 2.46 to 2.63 Å (of which 1 O is now 2.91 Å away), and lies 0.3 Å off the site. Stiff modes rule the phonons' mean energy, and far softer ones the atoms' motion, so that Huang–Rhys factor can't be trusted. The electron is taken from its band's edge, though by this method it first traps itself in this crystal, by 0.85 eV, which would lower the zero-phonon line by as much. In our tests in GaN, this method's emission peaks were 0.15 to 0.9 eV too low.", "O₂ is taken as no richer than at 1000 K and 1 bar, and all else is at 0 K. With the Fermi level less than 2.27 eV below the conduction-band bottom its energy is below zero, so it would form until it had pushed the Fermi level back.", "The remaining notes are on the crystal's structure and ground state.", "The crystal lies 7 meV per atom above another structure of this formula, one from Alexandria in space group P2_1/c."]}, "run_times": {"this_property": ["Our DFT code, HSE06 single point with band energies (30 atoms, 32 k-points, bands at 2 k-points): 2.7 min on 16 vCPUs (AMD EPYC).", "Our DFT code, r²SCAN single point with band energies (30 atoms, 50 k-points, bands at 4 k-points): 17 s on 4 vCPUs (AMD EPYC).", "Our DFT code, r²SCAN DFPT Γ-point phonons, permittivity and Born charges with their ground state (30 atoms, 32 k-points, further k-points of its own for the field's response): 62 s on 16 vCPUs (AMD EPYC).", "pydefect, finite-size charge corrections, 13 runs: 2 to 3 s each on 4 vCPUs (AMD EPYC), summing to 31 s.", "Its runs, timed or not, include those on the perfect crystal, and any on an element, but not those behind its hull of competing phases."]}}